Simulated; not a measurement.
{"formula": "C8H8N2O2S4Zn", "space_group": "P-1", "property": "electric field gradients and quadrupole couplings", "method": {"name": "r²SCAN+rVV10", "program": "dft", "known_error": "In our tests on 74 crystals, 83 quadrupole couplings of various elements lay typically 10% from the measured ones, and within 25% four times in five, though small ones can be far off."}, "notes": ["The gradients are for atoms at rest. Vzz is the tensor's principal value of largest size. A coupling is the size of eQVzz/h, for the isotope's tabulated quadrupole moment Q (Stone, IAEA, INDC(NDS)-0833, 2021). A site's number counts its element's sites in the structure's order.", "Our tests had no ²H, and no ¹⁴N in a molecule. Where water or a CH₃, NH₃ or NH₄ group turns, a measured coupling is an average, and can be far smaller.", "The remaining notes are on the crystal's structure and ground state.", "In a crystal of molecules, the gap in r²SCAN+rVV10 was typically 35 to 45% narrower than by G₀W₀ in our tests."], "caution": "Some of these results are doubtful; see the notes after them.", "values": {"sites": {"N1": {"Vzz_1e21_V_per_m2": -6.37, "asymmetry": 0.9, "Vzz_axis": "at 90° to its shortest bond (to O)", "isotope": "14N", "quadrupole_coupling_size_MHz": 3.15, "highest_NQR_line_MHz": 3.07}, "N2": {"Vzz_1e21_V_per_m2": -6.26, "asymmetry": 0.92, "Vzz_axis": "at 90° to its shortest bond (to O)", "isotope": "14N", "quadrupole_coupling_size_MHz": 3.09, "highest_NQR_line_MHz": 3.03}, "H1": {"Vzz_1e21_V_per_m2": 2.88, "asymmetry": 0.09, "isotope": "2H", "quadrupole_coupling_size_MHz": 0.199, "highest_NQR_line_MHz": 0.154}, "H2": {"Vzz_1e21_V_per_m2": 2.73, "asymmetry": 0.03, "isotope": "2H", "quadrupole_coupling_size_MHz": 0.189, "highest_NQR_line_MHz": 0.143}, "H3": {"Vzz_1e21_V_per_m2": 2.74, "asymmetry": 0.03, "isotope": "2H", "quadrupole_coupling_size_MHz": 0.189, "highest_NQR_line_MHz": 0.144}, "H4": {"Vzz_1e21_V_per_m2": 2.86, "asymmetry": 0.05, "isotope": "2H", "quadrupole_coupling_size_MHz": 0.198, "highest_NQR_line_MHz": 0.151}, "H5": {"Vzz_1e21_V_per_m2": 2.82, "asymmetry": 0.05, "isotope": "2H", "quadrupole_coupling_size_MHz": 0.195, "highest_NQR_line_MHz": 0.148}, "H6": {"Vzz_1e21_V_per_m2": 2.76, "asymmetry": 0.04, "isotope": "2H", "quadrupole_coupling_size_MHz": 0.191, "highest_NQR_line_MHz": 0.145}, "H7": {"Vzz_1e21_V_per_m2": 2.88, "asymmetry": 0.09, "isotope": "2H", "quadrupole_coupling_size_MHz": 0.199, "highest_NQR_line_MHz": 0.154}, "H8": {"Vzz_1e21_V_per_m2": 2.71, "asymmetry": 0.03, "isotope": "2H", "quadrupole_coupling_size_MHz": 0.187, "highest_NQR_line_MHz": 0.142}, "Zn": {"Vzz_1e21_V_per_m2": -6.5, "asymmetry": 0.23, "isotope": "67Zn", "quadrupole_coupling_size_MHz": 19.2, "highest_NQR_line_MHz": 5.69}, "C1": {"Vzz_1e21_V_per_m2": -1.97, "asymmetry": 0.84}, "C2": {"Vzz_1e21_V_per_m2": 0.86, "asymmetry": 0.2}, "C3": {"Vzz_1e21_V_per_m2": -2.58, "asymmetry": 0.35}, "C4": {"Vzz_1e21_V_per_m2": 1.29, "asymmetry": 0.09}, "C5": {"Vzz_1e21_V_per_m2": -2.65, "asymmetry": 0.33}, "C6": {"Vzz_1e21_V_per_m2": 0.86, "asymmetry": 0.07}, "C7": {"Vzz_1e21_V_per_m2": 1.23, "asymmetry": 0.19}, "C8": {"Vzz_1e21_V_per_m2": -1.98, "asymmetry": 0.74}, "O1": {"Vzz_1e21_V_per_m2": 25.9, "asymmetry": 0.09, "isotope": "17O", "quadrupole_coupling_size_MHz": 16.0, "highest_NQR_line_MHz": 4.8}, "O2": {"Vzz_1e21_V_per_m2": 25.8, "asymmetry": 0.1, "isotope": "17O", "quadrupole_coupling_size_MHz": 16.0, "highest_NQR_line_MHz": 4.79}, "S1": {"Vzz_1e21_V_per_m2": 20.6, "asymmetry": 0.19, "isotope": "33S", "quadrupole_coupling_size_MHz": 34.6, "highest_NQR_line_MHz": 17.4}, "S2": {"Vzz_1e21_V_per_m2": 17.6, "asymmetry": 0.69, "isotope": "33S", "quadrupole_coupling_size_MHz": 29.6, "highest_NQR_line_MHz": 15.9}, "S3": {"Vzz_1e21_V_per_m2": 20.6, "asymmetry": 0.19, "isotope": "33S", "quadrupole_coupling_size_MHz": 34.5, "highest_NQR_line_MHz": 17.3}, "S4": {"Vzz_1e21_V_per_m2": 17.7, "asymmetry": 0.69, "isotope": "33S", "quadrupole_coupling_size_MHz": 29.8, "highest_NQR_line_MHz": 16.0}}}, "structure": {"cell": {"a": 7.475, "b": 7.546, "c": 11.647, "alpha": 103.56, "beta": 96.14, "gamma": 107.02}, "sites": [["N", "2i", 0.1174, 0.2689, 0.0161], ["N", "2i", 0.238, 0.465, 0.4829], ["H", "2i", 0.0096, 0.9785, 0.7386], ["H", "2i", 0.0565, 0.1551, 0.5706], ["H", "2i", 0.2435, 0.1101, 0.5005], ["H", "2i", 0.2751, 0.1776, 0.6598], ["H", "2i", 0.383, 0.0902, 0.8341], ["H", "2i", 0.4282, 0.149, 0.9937], ["H", "2i", 0.4626, 0.5548, 0.7619], ["H", "2i", 0.4581, 0.335, 0.9233], ["Zn", "2i", 0.1185, 0.4637, 0.2492], ["C", "2i", 0.0147, 0.0705, 0.826], ["C", "2i", 0.0689, 0.7506, 0.9932], ["C", "2i", 0.1685, 0.1709, 0.9149], ["C", "2i", 0.2112, 0.1999, 0.5782], ["C", "2i", 0.2863, 0.4058, 0.5829], ["C", "2i", 0.3128, 0.6554, 0.4949], ["C", "2i", 0.3706, 0.187, 0.9161], ["C", "2i", 0.4011, 0.5571, 0.6743], ["O", "2i", 0.129, 0.339, 0.382], ["O", "2i", 0.2455, 0.3736, 0.1153], ["S", "2i", 0.1661, 0.648, 0.8808], ["S", "2i", 0.1905, 0.8988, 0.132], ["S", "2i", 0.2827, 0.7577, 0.3816], ["S", "2i", 0.4467, 0.7708, 0.6364]], "relaxed_in": "r²SCAN+rVV10", "starting_structure": "a measured one from the Crystallography Open Database"}, "ground_state": {"method": "r²SCAN+rVV10", "program": "dft", "energy_above_hull_meV_per_atom": 345, "magnetic_order": "none"}, "notes_on_the_results": {"notes": ["By Löwdin's projections, N1's p orbital along the axis of Vzz holds 1.41 electrons, and the two across it 1.10 each on average; N2's p orbital along the axis of Vzz holds 1.41 electrons, and the two across it 1.10 each on average. These counts move charge from anions to cations, so they compare only between sites with like neighbours, and to about 0.03 electron. In our tests such counts followed large changes of a gradient, but not always those of about 10%.", "Where the asymmetry is near 1, Vzz's sign and axis say little."]}, "run_times": {"this_property": ["r²SCAN+rVV10 single point with electric field gradients (50 atoms, 75 k-points): 25 s on 16 vCPUs (AMD EPYC).", "r²SCAN+rVV10 single point (50 atoms, 75 k-points): 48 s on 16 vCPUs (AMD EPYC).", "Together these used 19 vCPU-minutes."]}}